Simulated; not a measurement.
{"material": "amorphous SiO₂/largely crystalline HfO₂ with an oxide layer of 75% Mg and 25% B", "family": "dipole layers between amorphous silica and largely crystalline hafnia", "design": {"dopant": "Mg", "codopant": "B", "share": 25}, "added_cations_1e14_per_cm2": {"B": 1.81, "Mg": 5.44}, "method": "Learned potentials made this structure. NEP89 quenched the two films, and PET-MAD relaxed them, and then, with every mass set to 25 u, melted the middle of the stack at 5000 K, held it at 3200 K for 4.5 ps, cooled it to 1400 K in 9 ps and then to 100 K, and relaxed it. r²SCAN at 500 eV (PAW, Γ point, dipole correction) then relaxed it for up to 12 steps, towards 0.12 eV/Å. Atoms tagged 0 stayed where the potentials put them, and those tagged 2 moved as one body. The undoped stacks' and crystalline oxides' values were calculated beforehand in the DFT code, with the same PAW files. A threshold shift is the vacuum step of a blank, which is the same stack with a layer of HfO₂, less this stack's.", "check_against_measurements": "This method missed its check: for six elements, differences between mean shifts were 0.32 V off, where 0.25 was allowed and predicting no change gives 0.44. That supports a large change's direction, and not its size. The other quantities are unchecked.", "limits": "There is no silicon channel, gate metal or fixed charge, and the layer was put at the interface by hand. The potentials have no explicit long-range electrostatics. PET-MAD's energies favour large dipoles more than r²SCAN's do, so it probably exaggerates differences between layers. The slab's free faces can set its gap. The melt's height is fixed by an assumed volume for each oxide, which the added thickness mostly repeats.", "note": "This is one small glass. Its step scatters from glass to glass by 0.6 to 1.2 V, depending on the layer, so only the mean of many is a prediction. A state's shares are as the DFT code divides it among the atoms, and another division would give other shares.", "zero_of_the_shifts": "The blank only adds HfO₂ to HfO₂, which should shift nothing, yet its vacuum step lies 0.26 ± 0.05 V from that of the stack with no layer, for an unknown cause. So the zero of these shifts is unsure by about that much, and those from the blank were mostly more negative than the measured ones. This layer's mean shift is negative from the blank and positive from the stack with no layer, so the calculation doesn't show which way it moves a threshold.", "threshold_shift_of_all_cells_V": {"mean": -0.248, "standard_error": 0.075, "cells": 127, "mean_from_the_stack_with_no_layer": 0.017}, "r2SCAN": {"vacuum_step_hafnia_less_silica_eV": -1.289, "slab_gap_eV": 3.942, "highest_filled_state_shares": {"Si": 0.0, "O": 0.95, "Hf": 0.05, "Mg": 0.0, "B": 0.0}, "lowest_empty_state_shares": {"Si": 0.01, "O": 0.48, "Hf": 0.45, "Mg": 0.05, "B": 0.01}, "threshold_shift_V": -0.191, "largest_force_left_eV_per_angstrom": 0.072, "dopants": {"B": {"effective_coordination_number": 2.99, "oxygen_bond_angstrom": 1.379, "share_of_its_oxygens_on_Si": 0.0, "share_of_its_oxygens_on_Hf": 1.0}, "Mg": {"effective_coordination_number": 4.15, "oxygen_bond_angstrom": 2.028, "share_of_its_oxygens_on_Si": 0.5, "share_of_its_oxygens_on_Hf": 0.55}}, "Si_O_Si_bridges": 42, "oxygens_on_one_Si": 12, "O_O_bonds": 0}, "structure_from_the_learned_potentials": {"cell_angstrom": [10.5, 10.5, 28.0], "elements": "Si O Si O O O O O O Si O O Si O O O Si O O O Si O O O Si O O O O O Si O Si Si Si Si Si Si O O O O O Si Si O O O Si O O Si O Si Si O O Si O Si O O O O Si O O O O O Si O O Hf O O O O O O O O Hf Hf O Hf O O Hf O O O O O O O O O Hf Hf Hf Hf Hf Hf Hf O Hf O O O O O Hf Hf Hf Hf O O O Hf O O O Hf O O O Hf O O O O O Hf Hf O O O O Hf O Hf O O Mg B O Mg Mg O Mg O B O O O O O Mg O Mg", "tags": "00101001100001000111111100000101000011100011011011010110011001000110111021122122111211212121211222121211122111121121221122221122221212211212122111111111111111111", "positions_angstrom": [[4.132, 8.754, 5.802], [2.688, 8.373, 5.101], [8.973, 10.117, 13.082], [7.721, 10.191, 6.164], [7.482, 9.704, 12.907], [3.812, 10.216, 6.41], [1.936, 1.716, 5.921], [4.516, 4.403, 10.323], [5.874, 8.329, 10.168], [5.612, 3.394, 6.514], [0.353, 2.418, 8.011], [10.269, 0.332, 6.517], [8.254, 7.881, 8.338], [9.397, 2.562, 10.184], [8.756, 3.938, 7.773], [3.432, 5.638, 8.221], [9.342, 2.672, 8.604], [3.414, 2.171, 10.894], [1.02, 6.591, 12.422], [7.017, 3.785, 10.474], [4.393, 8.865, 10.51], [6.165, 5.876, 9.129], [9.836, 10.359, 11.703], [1.482, 6.1, 9.835], [0.407, 1.832, 6.472], [3.043, 1.366, 8.19], [9.001, 9.326, 8.321], [4.945, 4.82, 6.091], [0.233, 7.231, 5.422], [1.667, 0.152, 12.893], [9.237, 6.753, 5.861], [3.306, 7.898, 9.81], [8.638, 3.799, 6.146], [2.546, 6.866, 8.846], [3.883, 5.871, 6.666], [1.753, 7.31, 5.948], [1.254, 5.464, 11.302], [8.501, 2.488, 14.184], [4.128, 10.351, 9.957], [9.83, 2.774, 5.645], [2.514, 5.866, 5.77], [5.71, 3.415, 8.119], [0.429, 2.191, 12.192], [3.822, 3.63, 11.538], [7.04, 8.724, 5.944], [9.293, 1.03, 14.009], [8.862, 8.865, 16.591], [8.46, 1.379, 8.126], [5.91, 4.29, 9.473], [1.536, 0.547, 10.224], [4.424, 7.41, 6.69], [6.659, 6.898, 10.279], [5.634, 8.903, 5.14], [9.739, 3.194, 11.59], [0.773, 0.613, 11.632], [9.16, 6.843, 7.484], [8.917, 5.226, 5.433], [3.054, 1.042, 9.777], [8.158, 7.346, 9.844], [3.354, 1.25, 6.622], [6.888, 8.104, 7.466], [10.336, 4.649, 11.366], [7.098, 3.296, 5.849], [4.581, 2.198, 6.11], [8.854, 0.055, 7.276], [4.829, 3.624, 12.839], [4.4, 8.854, 12.124], [1.863, 7.658, 7.568], [8.456, 3.159, 12.638], [6.58, 6.449, 11.832], [9.751, 8.312, 15.421], [8.114, 7.74, 5.198], [9.143, 1.567, 22.845], [6.786, 1.886, 17.243], [5.095, 5.077, 18.662], [6.334, 1.564, 22.895], [9.144, 5.069, 22.843], [10.348, 8.253, 18.762], [1.404, 3.316, 21.084], [3.899, 8.565, 22.846], [2.698, 8.34, 19.264], [10.08, 5.449, 17.569], [1.171, 6.594, 14.358], [10.438, 10.314, 22.472], [9.548, 3.467, 14.939], [4.351, 3.241, 18.671], [3.894, 1.572, 22.841], [2.504, 5.223, 19.153], [7.771, 1.566, 21.372], [5.116, 2.693, 16.623], [3.935, 6.815, 20.886], [2.192, 1.104, 15.492], [9.15, 8.567, 22.846], [2.826, 3.342, 17.163], [7.031, 5.197, 14.518], [3.891, 5.069, 22.847], [6.333, 5.065, 22.896], [3.929, 3.322, 20.886], [8.605, 5.128, 15.955], [5.188, 6.816, 22.472], [4.166, 7.563, 15.686], [2.523, 5.067, 21.37], [9.215, 3.436, 18.801], [8.912, 6.8, 18.737], [4.019, 6.706, 18.803], [6.654, 3.316, 21.083], [10.441, 6.816, 22.468], [1.496, 4.984, 15.328], [2.876, 10.221, 17.194], [5.872, 2.059, 18.952], [8.521, 1.57, 19.003], [9.18, 3.315, 20.889], [1.493, 8.764, 17.812], [1.6, 4.87, 17.345], [7.771, 5.066, 21.372], [1.814, 1.595, 17.609], [9.183, 10.314, 20.888], [1.084, 5.066, 22.893], [2.875, 7.53, 14.157], [8.973, 10.102, 18.543], [1.084, 1.565, 22.899], [6.34, 8.567, 22.898], [6.657, 10.315, 21.08], [5.183, 3.316, 22.47], [4.843, 5.597, 15.309], [2.812, 1.751, 19.231], [6.659, 6.817, 21.085], [5.191, 10.314, 22.47], [1.407, 10.316, 21.084], [3.934, 10.313, 20.889], [7.26, 10.459, 17.389], [9.184, 6.817, 20.886], [0.459, 3.086, 17.936], [2.526, 8.567, 21.372], [2.52, 1.566, 21.373], [0.362, 0.108, 17.86], [2.697, 6.85, 17.067], [1.41, 6.818, 21.078], [8.147, 5.052, 19.357], [10.434, 3.315, 22.472], [8.032, 3.534, 17.166], [7.776, 8.566, 21.373], [1.091, 8.564, 22.895], [0.84, 8.236, 15.852], [3.003, 9.327, 13.304], [2.991, 0.014, 15.849], [6.032, 7.479, 14.65], [5.292, 3.505, 14.848], [0.872, 1.552, 14.126], [7.712, 6.53, 17.074], [6.928, 8.466, 17.183], [2.428, 4.45, 11.829], [6.018, 6.089, 14.809], [3.774, 9.717, 15.087], [7.791, 8.485, 19.145], [9.594, 6.715, 14.975], [9.819, 9.059, 13.995], [5.082, 7.883, 17.454], [6.244, 8.261, 12.747], [7.06, 2.341, 14.85], [6.706, 4.45, 12.239]]}, "structure_after_r2SCAN": {"cell_angstrom": [10.5, 10.5, 28.0], "elements": "Si O Si O O O O O O Si O O Si O O O Si O O O Si O O O Si O O O O O Si O Si Si Si Si Si Si O O O O O Si Si O O O Si O O Si O Si Si O O Si O Si O O O O Si O O O O O Si O O Hf O O O O O O O O Hf Hf O Hf O O Hf O O O O O O O O O Hf Hf Hf Hf Hf Hf Hf O Hf O O O O O Hf Hf Hf Hf O O O Hf O O O Hf O O O Hf O O O O O Hf Hf O O O O Hf O Hf O O Mg B O Mg Mg O Mg O B O O O O O Mg O Mg", "tags": "00101001100001000111111100000101000011100011011011010110011001000110111021122122111211212121211222121211122111121121221122221122221212211212122111111111111111111", "positions_angstrom": [[4.132, 8.754, 5.802], [2.688, 8.373, 5.101], [8.882, 10.131, 13.061], [7.721, 10.191, 6.164], [7.383, 9.748, 12.887], [3.812, 10.216, 6.41], [1.936, 1.716, 5.921], [4.474, 4.383, 10.293], [5.852, 8.374, 10.155], [5.612, 3.394, 6.514], [0.353, 2.418, 8.011], [10.269, 0.332, 6.517], [8.254, 7.881, 8.338], [9.362, 2.551, 10.179], [8.756, 3.938, 7.773], [3.432, 5.638, 8.221], [9.342, 2.672, 8.604], [3.324, 2.184, 10.892], [0.942, 6.613, 12.384], [6.994, 3.842, 10.479], [4.364, 8.878, 10.515], [6.103, 5.903, 9.124], [9.753, 10.37, 11.688], [1.458, 6.107, 9.814], [0.407, 1.832, 6.472], [3.043, 1.366, 8.19], [9.001, 9.326, 8.321], [4.945, 4.82, 6.091], [0.233, 7.231, 5.422], [1.588, 0.128, 12.862], [9.237, 6.753, 5.861], [3.299, 7.892, 9.813], [8.638, 3.799, 6.146], [2.546, 6.866, 8.846], [3.883, 5.871, 6.666], [1.753, 7.31, 5.948], [1.206, 5.478, 11.276], [8.426, 2.492, 14.156], [4.061, 10.365, 9.996], [9.83, 2.774, 5.645], [2.514, 5.866, 5.77], [5.71, 3.415, 8.119], [0.369, 2.189, 12.182], [3.765, 3.64, 11.513], [7.04, 8.724, 5.944], [9.216, 1.034, 13.992], [8.779, 8.818, 16.597], [8.46, 1.379, 8.126], [5.881, 4.311, 9.466], [1.463, 0.56, 10.196], [4.424, 7.41, 6.69], [6.616, 6.928, 10.264], [5.634, 8.903, 5.14], [9.689, 3.201, 11.577], [0.696, 0.612, 11.607], [9.16, 6.843, 7.484], [8.917, 5.226, 5.433], [2.992, 1.05, 9.776], [8.126, 7.344, 9.84], [3.354, 1.25, 6.622], [6.888, 8.104, 7.466], [10.3, 4.646, 11.34], [7.098, 3.296, 5.849], [4.581, 2.198, 6.11], [8.854, 0.055, 7.276], [4.768, 3.632, 12.811], [4.347, 8.832, 12.127], [1.863, 7.658, 7.568], [8.408, 3.167, 12.62], [6.516, 6.482, 11.816], [9.65, 8.294, 15.398], [8.114, 7.74, 5.198], [9.054, 1.54, 22.809], [6.687, 1.873, 17.194], [4.978, 5.05, 18.622], [6.245, 1.537, 22.86], [9.055, 5.042, 22.807], [10.258, 8.238, 18.752], [1.315, 3.288, 21.048], [3.811, 8.538, 22.81], [2.594, 8.313, 19.228], [9.98, 5.43, 17.525], [1.068, 6.584, 14.323], [10.35, 10.287, 22.436], [9.458, 3.471, 14.927], [4.252, 3.211, 18.628], [3.806, 1.545, 22.805], [2.388, 5.203, 19.114], [7.683, 1.539, 21.336], [5.008, 2.659, 16.575], [3.846, 6.788, 20.851], [2.118, 1.082, 15.463], [9.061, 8.54, 22.81], [2.726, 3.317, 17.114], [6.936, 5.194, 14.468], [3.802, 5.042, 22.811], [6.244, 5.038, 22.861], [3.84, 3.295, 20.85], [8.495, 5.119, 15.93], [5.1, 6.789, 22.436], [4.069, 7.554, 15.671], [2.434, 5.04, 21.334], [9.116, 3.41, 18.767], [8.822, 6.783, 18.699], [3.91, 6.684, 18.772], [6.566, 3.289, 21.047], [10.352, 6.789, 22.432], [1.409, 4.981, 15.285], [2.781, 10.183, 17.164], [5.793, 2.055, 18.907], [8.429, 1.55, 18.984], [9.092, 3.288, 20.853], [1.385, 8.742, 17.784], [1.502, 4.839, 17.303], [7.682, 5.039, 21.336], [1.714, 1.575, 17.575], [9.094, 10.287, 20.852], [0.996, 5.039, 22.858], [2.77, 7.523, 14.157], [8.88, 10.086, 18.521], [0.995, 1.538, 22.864], [6.252, 8.54, 22.862], [6.569, 10.288, 21.044], [5.095, 3.289, 22.434], [4.751, 5.584, 15.273], [2.72, 1.718, 19.186], [6.57, 6.79, 21.05], [5.102, 10.287, 22.434], [1.319, 10.289, 21.048], [3.845, 10.286, 20.853], [7.182, 10.451, 17.345], [9.095, 6.79, 20.85], [0.367, 3.069, 17.908], [2.438, 8.54, 21.336], [2.431, 1.539, 21.337], [0.264, 0.096, 17.843], [2.606, 6.824, 17.033], [1.321, 6.791, 21.042], [8.065, 5.034, 19.321], [10.346, 3.288, 22.436], [7.935, 3.512, 17.138], [7.687, 8.539, 21.337], [1.002, 8.537, 22.859], [0.74, 8.226, 15.821], [2.927, 9.305, 13.285], [2.919, -0.006, 15.825], [5.938, 7.472, 14.624], [5.198, 3.5, 14.808], [0.81, 1.538, 14.099], [7.603, 6.507, 17.046], [6.824, 8.456, 17.185], [2.388, 4.484, 11.814], [5.922, 6.084, 14.77], [3.717, 9.711, 15.062], [7.692, 8.462, 19.116], [9.49, 6.702, 14.942], [9.699, 9.057, 13.982], [4.98, 7.866, 17.44], [6.179, 8.274, 12.75], [6.979, 2.346, 14.807], [6.645, 4.493, 12.247]]}, "run_times": ["melt and quench of 2 cells with the learned potential PET-MAD, 64 runs (161 atoms): 2,740 to 5,607 s each on 4 vCPUs (AMD EPYC, Intel Xeon).", "r²SCAN relaxation, 128 runs (161 atoms): 110 to 922 s each on 16 vCPUs (AMD EPYC, Intel Xeon).", "HSE06 single point, 4 runs (161 atoms): 529 to 701 s each on 16 vCPUs (AMD EPYC, Intel Xeon)."]}